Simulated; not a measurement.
{"title": "GeCl₄(g) → GeCl₃* + Cl*, at two top atoms that face each other across a trough (bare Si and bare Si) on otherwise H-covered Si(110)", "sort": "dissociative adsorption", "process": "epitaxy on Si from the vapour, or its doping, pretreatment or contamination", "equation": "GeCl₄(g) → GeCl₃* + Cl*", "surface": "H-covered Si(110): unreconstructed. Each dangling bond bears H, except at the reacting site. The site is two top atoms that face each other across a trough (Si and Si), which are bare. What it costs to uncover a site isn't counted. In the equation, * marks a group on the surface.", "molecules": ["germanium tetrachloride"], "series": [{"series": "dissociative adsorption, as the site changes (reaction: GeCl₄(g) → GeCl₃* + Cl*; crystal: Si; face: (110); cover of the other sites: H)", "what_changes": "the site", "here": "at two top atoms that face each other across a trough (bare Si and bare Si)"}, {"series": "dissociative adsorption, as the reaction changes (crystal: Si; face: (110); cover of the other sites: H; at two top atoms that face each other across a trough (bare Si and bare Si))", "what_changes": "the reaction", "here": "GeCl₄(g) → GeCl₃* + Cl*"}], "method": {"slab": "The slab has 5 atomic layers, and was built at the bulk's r²SCAN+rVV10 lattice constants. Its lowest layer is held, as is the underside's ending of H. The top's reconstruction and cover were chosen, and weren't tested against others. For this record DFT relaxed all but the 24 held atoms of the slab's 82 (Si₆₀H₂₂), in a periodic cell of 11.53 by 10.87 Å at 90° (1.25 nm²) that is 27.5 Å high.", "dft": "Plane-wave PAW DFT in our DFT code, with a cutoff of 510 eV (around which the plane waves fade out), a 2×2 mesh of k-points shifted from Γ by 0.5 and 0.5 of a step, Gaussian smearing of 0.02 eV and a dipole correction. Each gas is one molecule in a box, at the same cutoff. Structures were converged on r²SCAN+rVV10's own forces, to 0.03 eV/Å unless a doubt says otherwise, by our optimiser, in which a learned potential only chooses the next point. Each energy is then a single point with a search for lower electronic states, magnetic ones included. The values in HSE06-D3(BJ), rev-vdW-DF2 and RPBE are such single points on r²SCAN+rVV10's structures, and not those methods' own minima or saddles. RPBE has no dispersion term, so can put a state that dispersion binds, as it does a large adsorbed molecule, far too high.", "search": "Paths were searched with the potential PET-MAD (PET-MAD-S 1.6, learned from r²SCAN without spin), with D3(BJ) added. From 2 choices of reacting atoms it relaxed 80 poses with the bonds half made, tried to climb from 2 of them to saddles, and drove the bonds from 10 other starts, and found 10 paths, repeats included. 2 of the lowest paths were then tried in DFT. The record gives one that runs downhill from the gas if there is one, and otherwise the lowest, preferring those without side reactions. Each saddle has a negative curvature in DFT, and was followed down on both sides. A lower path, or another reaction altogether, may exist. Any barrier between the gas and the path's start wasn't searched for in DFT.", "zero_point_terms": "They are harmonic, from the vibrations of 17 atoms at and around the reacting bonds, with all the others held. Each is for r²SCAN+rVV10's own states, and needn't suit a method whose value is between others."}, "known_errors": ["This sort of step missed our check against measurements. Against 3 measured activation energies of hydrides' and HCl's sticking on Si(001) and Ge(001), with zero-point terms added and the lowest of our mechanisms for each, r²SCAN+rVV10 was off by 0.33 eV on average (98% of their mean size), and too low in each. On the same structures the error was 0.26 eV (77%) in HSE06-D3(BJ), 0.21 eV (62%) in rev-vdW-DF2, 0.19 eV (57%) in RPBE. An apparent activation energy of sticking is only a rough measure of the saddle's energy from the gas.", "In 94 random steps of this kind, a second search with two to four times the tries found a path more than 0.1 eV lower, or one with no barrier, in 6, where barriers averaged 1.0 eV. Six slower ones hadn't ended, and neither search can find a mechanism that wasn't among its routes.", "On our structures, mostly of non-metals, VASP's single points repeated 133 of r²SCAN+rVV10's barriers to 0.008 eV on average (1% of their mean size), and 159 reaction energies to 0.012 eV (1%). A finer k-mesh moved such values by under 0.01 eV on average (under 1%), and by 0.17 eV at most.", "Energies are electronic ones, extrapolated to no smearing, with no zero-point, thermal or entropy terms and no spin–orbit coupling. They hold for this slab and coverage, and the slab's size wasn't varied for this case."], "reacting_bonds": {"site_and_mechanism": "GeCl₃ goes to a surface Si atom and Cl to the other", "bonds_to_form": ["Ge83–Si8", "Cl84–Si5"], "bonds_to_break": ["Ge83–Cl84"]}, "outcome": "One saddle was found on the path.", "values": [{"quantity": "barrier", "definition": "The energy of the saddle less that of the path's start.", "eV": {"r²SCAN+rVV10": 0.03, "HSE06-D3(BJ)": 0.09, "rev-vdW-DF2": -0.09, "RPBE": 0.04}, "agreement": "The slab's 3 methods with dispersion disagree on the sign, and span 0.18 eV.", "zero_point_term_to_add_eV": {"r²SCAN+rVV10": -0.02}}, {"quantity": "saddle's energy from the gas", "definition": "The energy of the saddle less that of the reactants apart. It's negative where the saddle lies below the gas's level.", "eV": {"r²SCAN+rVV10": -0.33, "HSE06-D3(BJ)": -0.43, "rev-vdW-DF2": -0.47, "RPBE": 0.25}, "agreement": "The slab's 3 methods with dispersion agree on the sign, and span 0.14 eV, or 42% of r²SCAN+rVV10's value. RPBE, without dispersion, has the opposite sign to r²SCAN+rVV10.", "zero_point_term_to_add_eV": {"r²SCAN+rVV10": -0.01}}, {"quantity": "reverse barrier", "definition": "The energy of the saddle less that of the path's end.", "eV": {"r²SCAN+rVV10": 2.61, "HSE06-D3(BJ)": 2.74, "rev-vdW-DF2": 2.52, "RPBE": 2.17}, "agreement": "The slab's 3 methods with dispersion span 0.22 eV, or 8% of r²SCAN+rVV10's value.", "zero_point_term_to_add_eV": {"r²SCAN+rVV10": -0.05}}, {"quantity": "largest rise", "definition": "Each method's own largest rise from one state to a later one, between the reactants and the products, among the states that it calculated. In r²SCAN+rVV10 it's from the path's start to the saddle.", "eV": {"r²SCAN+rVV10": 0.03, "HSE06-D3(BJ)": 0.09, "rev-vdW-DF2": 0.0, "RPBE": 0.25}, "agreement": "The slab's 3 methods with dispersion span 0.09 eV.", "zero_point_term_to_add_eV": {"r²SCAN+rVV10": -0.02}}, {"quantity": "adsorption energy", "definition": "The energy of the path's start less that of the reactants apart. It's negative where the gas binds, before it reacts. Only places near the reacting sites were searched.", "eV": {"r²SCAN+rVV10": -0.35, "HSE06-D3(BJ)": -0.51, "rev-vdW-DF2": -0.37, "RPBE": 0.21}, "agreement": "The slab's 3 methods with dispersion agree on the sign, and span 0.16 eV, or 46% of r²SCAN+rVV10's value. RPBE, without dispersion, has the opposite sign to r²SCAN+rVV10.", "zero_point_term_to_add_eV": {"r²SCAN+rVV10": 0.01}}, {"quantity": "reaction energy", "definition": "The energy of the path's end less that of the reactants apart. It's negative where the step releases energy. The product is the minimum in which this path ends, and may not be the lowest.", "eV": {"r²SCAN+rVV10": -2.94, "HSE06-D3(BJ)": -3.16, "rev-vdW-DF2": -2.99, "RPBE": -1.93}, "agreement": "The slab's 3 methods with dispersion agree on the sign, and span 0.22 eV, or 7% of r²SCAN+rVV10's value. RPBE, without dispersion, has the same sign as r²SCAN+rVV10.", "zero_point_term_to_add_eV": {"r²SCAN+rVV10": 0.04}}], "rate_constants": {"about": "log₁₀ of rates in s⁻¹ over one saddle at one site, by harmonic transition-state theory. Each takes its method's energies, and r²SCAN+rVV10's quantum vibrations of the atoms that the zero-point terms cover, with those under 50 cm⁻¹ raised to that. The spread is that of the methods with dispersion. It isn't the whole error, since tunnelling, other paths, anharmonic motion and the other atoms' entropy are left out. None is given where a barrier is too low for the theory, or from a molecule that the method binds by under 3kT. They haven't been checked against measurements, and aren't rates of growth or etching.", "tables": [{"of": "From the gas over the saddle. It's for a free site and an ideal gas at 1 Torr, and holds while adsorbed molecules mostly desorb again. None is given where they would mostly fill the site.", "rates": [{"celsius": 400, "log10_per_second": {"r²SCAN+rVV10": 4.1, "HSE06-D3(BJ)": null, "rev-vdW-DF2": null, "RPBE": -0.2}}, {"celsius": 600, "log10_per_second": {"r²SCAN+rVV10": 3.7, "HSE06-D3(BJ)": 4.3, "rev-vdW-DF2": null, "RPBE": 0.4}}, {"celsius": 800, "log10_per_second": {"r²SCAN+rVV10": 3.5, "HSE06-D3(BJ)": 4.0, "rev-vdW-DF2": 4.2, "RPBE": 0.9}, "spread_in_decades": 0.7}, {"celsius": 1000, "log10_per_second": {"r²SCAN+rVV10": 3.5, "HSE06-D3(BJ)": 3.9, "rev-vdW-DF2": 4.0, "RPBE": 1.2}, "spread_in_decades": 0.5}]}, {"of": "From the path's start over the saddle. The molecule can desorb instead, so this doesn't rank gases by how readily they react.", "rates": [{"celsius": 400, "log10_per_second": {"r²SCAN+rVV10": null, "HSE06-D3(BJ)": 12.2, "rev-vdW-DF2": null, "RPBE": null}}, {"celsius": 600, "log10_per_second": {"r²SCAN+rVV10": null, "HSE06-D3(BJ)": 12.4, "rev-vdW-DF2": null, "RPBE": null}}, {"celsius": 800, "log10_per_second": {"r²SCAN+rVV10": null, "HSE06-D3(BJ)": 12.4, "rev-vdW-DF2": null, "RPBE": null}}, {"celsius": 1000, "log10_per_second": {"r²SCAN+rVV10": null, "HSE06-D3(BJ)": 12.5, "rev-vdW-DF2": null, "RPBE": null}}]}, {"of": "Backwards from the path's end over the saddle.", "rates": [{"celsius": 400, "log10_per_second": {"r²SCAN+rVV10": -5.7, "HSE06-D3(BJ)": -6.6, "rev-vdW-DF2": -5.0, "RPBE": -2.4}, "spread_in_decades": 1.6}, {"celsius": 600, "log10_per_second": {"r²SCAN+rVV10": -1.2, "HSE06-D3(BJ)": -1.9, "rev-vdW-DF2": -0.7, "RPBE": 1.3}, "spread_in_decades": 1.2}, {"celsius": 800, "log10_per_second": {"r²SCAN+rVV10": 1.6, "HSE06-D3(BJ)": 1.0, "rev-vdW-DF2": 2.0, "RPBE": 3.6}, "spread_in_decades": 1.0}, {"celsius": 1000, "log10_per_second": {"r²SCAN+rVV10": 3.5, "HSE06-D3(BJ)": 3.0, "rev-vdW-DF2": 3.8, "RPBE": 5.2}, "spread_in_decades": 0.8}]}]}, "notes": ["In the potential, 10 of the 10 paths that were found reached the product with no saddle.", "HSE06-D3(BJ)'s values are less sure, since the program warned of the saddle (dispersion reference change)."], "states": {"about": "All of these are r²SCAN+rVV10's, unless a key names another method. An atom's number is its place in the cell, and a bonded neighbour is any atom within about 1.3 times the sum of the covalent radii, which at a saddle can be a mere contact. Energies count from the surface before the step, with any arriving gas far away. An imaginary wavenumber is from DFT's curvature along a direction that the optimiser's model gave, so its size is a lower limit. Stiff vibrations are the harmonic ones above 1300 cm⁻¹, of the atoms around the reacting bonds alone. Bader's charges are left out where their basins were doubtful, and on a slab with covalent bonds between like atoms, where their signs can mislead. Löwdin's are on another scale, and are too positive by the electrons that their orbitals miss, as their mean shows. Atoms' moments are Hirshfeld's. A slab's gap and edges are those of the whole thin slab at its k-points, surface states and underside included, so they aren't the material's own. Those points omit Γ, so they can overstate even the slab's gap, and serve only to compare states. Where a molecule has no bound empty level, its LUMO is a state of its box. The dipole is the whole cell's, and is positive where its positive end is on top.", "in_order": [{"state": "the surface before the step", "is": "a minimum", "stiff_vibrations_per_cm": [2148, 2149, 2152, 2157], "bonded_neighbours_Å": {"Si5": "Si2 2.33, Si17 2.33, Si3 2.33", "Si8": "Si11 2.33, Si20 2.33, Si10 2.33"}, "loewdin_charges_e": {"Si5": 0.02, "Si8": 0.02, "mean of all atoms": 0.04}, "moments_muB": {"cell": 0.0, "Si8": -0.57, "Si5": 0.57}, "gap_eV": {"r²SCAN+rVV10": 1.21, "HSE06-D3(BJ)": 1.55}, "band_edges_from_the_vacuum_eV": {"r²SCAN+rVV10": {"highest_filled": -5.09, "lowest_empty": -3.88}, "HSE06-D3(BJ)": {"highest_filled": -5.27, "lowest_empty": -3.73}}, "dipole_e_Å": -0.02}, {"state": "the arriving gas", "is": "a molecule of GeCl₄", "lengths_Å": {"Ge83–Cl84": 2.11}, "bonded_neighbours_Å": {"Ge83": "Cl84 2.11, Cl85 2.11, Cl86 2.11, Cl87 2.11", "Cl84": "Ge83 2.11"}, "loewdin_charges_e": {"Ge83": 1.06, "Cl84": -0.19, "mean of all atoms": 0.06}, "homo_lumo_gap_eV": {"r²SCAN+rVV10": 5.29, "HSE06-D3(BJ)": 6.33}}, {"state": "the path's start", "is": "a minimum", "energy_eV": -0.35, "lengths_Å": {"Ge83–Si8": 4.23, "Cl84–Si5": 3.38, "Ge83–Cl84": 2.13}, "stiff_vibrations_per_cm": [2147, 2151, 2153, 2161], "bonded_neighbours_Å": {"Si5": "Si3 2.32, Si2 2.33, Si17 2.33", "Si8": "Si10 2.33, Si11 2.33, Si20 2.33", "Ge83": "Cl86 2.12, Cl87 2.12, Cl85 2.12, Cl84 2.13", "Cl84": "Ge83 2.13"}, "loewdin_charges_e": {"Si5": 0.02, "Si8": 0.01, "Ge83": 1.03, "Cl84": -0.18, "mean of all atoms": 0.04}, "moments_muB": {"cell": 0.0, "Si8": -0.55, "Si5": 0.52}, "gap_eV": {"r²SCAN+rVV10": 1.08, "HSE06-D3(BJ)": 1.42}, "dipole_e_Å": -0.05}, {"state": "the saddle", "is": "a saddle", "energy_eV": -0.33, "lengths_Å": {"Ge83–Si8": 4.09, "Cl84–Si5": 2.73, "Ge83–Cl84": 2.24}, "angles_deg": {"Cl84–Ge83–Si8": 65, "Ge83–Cl84–Si5": 171}, "imaginary_wavenumber_per_cm": 80, "stiff_vibrations_per_cm": [2153, 2156, 2158, 2168], "bonded_neighbours_Å": {"Si5": "Si2 2.32, Si3 2.33, Si17 2.33", "Si8": "Si10 2.32, Si11 2.32, Si20 2.33", "Ge83": "Cl86 2.14, Cl87 2.14, Cl85 2.15, Cl84 2.24", "Cl84": "Ge83 2.24"}, "loewdin_charges_e": {"Si5": 0.1, "Si8": 0.02, "Ge83": 0.94, "Cl84": -0.2, "mean of all atoms": 0.04}, "moments_muB": {"cell": 0.0, "Si8": -0.55, "Si5": 0.36, "Ge83": 0.11}, "gap_eV": {"r²SCAN+rVV10": 0.78, "HSE06-D3(BJ)": 1.07}, "dipole_e_Å": -0.28}, {"state": "the path's end", "is": "a minimum", "energy_eV": -2.94, "lengths_Å": {"Ge83–Si8": 2.45, "Cl84–Si5": 2.08, "Ge83–Cl84": 3.44}, "stiff_vibrations_per_cm": [2156, 2160, 2170, 2209], "bonded_neighbours_Å": {"Si5": "Cl84 2.08, Si3 2.33, Si2 2.34, Si17 2.35", "Si8": "Si10 2.35, Si11 2.35, Si20 2.40, Ge83 2.45", "Ge83": "Cl86 2.15, Cl87 2.16, Cl85 2.17, Si8 2.45", "Cl84": "Si5 2.08"}, "loewdin_charges_e": {"Si5": 0.36, "Si8": 0.03, "Ge83": 0.76, "Cl84": -0.22, "mean of all atoms": 0.04}, "gap_eV": {"r²SCAN+rVV10": 2.05, "HSE06-D3(BJ)": 2.48}, "dipole_e_Å": -0.6}]}, "structures": {"about": "Positions in Å of the reacting groups and the atoms that hold them, with the vacuum along +z. The slab is periodic in its plane, so two bonded atoms may be printed a cell apart. The minima and saddles are r²SCAN+rVV10's.", "the path's start": "Si2 3.84 1.37 14.89; Si3 7.70 1.36 14.88; Si5 5.77 2.66 14.80; Si8 3.84 6.84 14.83; Si10 1.91 8.14 14.90; Si11 5.77 8.15 14.89; Si17 5.77 4.09 12.97; Si20 3.84 5.43 12.97; Ge83 3.98 5.74 18.91; Cl84 4.92 4.31 17.63; Cl85 1.97 6.02 18.31; Cl86 4.03 5.04 20.91; Cl87 5.01 7.58 18.77", "the saddle": "Si2 3.83 1.34 14.88; Si3 7.71 1.36 14.89; Si5 5.76 2.62 14.77; Si8 3.85 6.86 14.83; Si10 1.91 8.15 14.90; Si11 5.77 8.16 14.89; Si17 5.77 4.09 12.96; Si20 3.84 5.44 12.98; Ge83 4.44 5.44 18.62; Cl84 5.20 4.13 16.97; Cl85 2.37 5.89 18.30; Cl86 4.64 4.46 20.51; Cl87 5.54 7.27 18.66", "the path's end": "Si2 3.82 1.32 14.87; Si3 7.71 1.32 14.86; Si5 5.77 2.62 14.83; Si8 3.83 6.93 14.97; Si10 1.88 8.23 14.83; Si11 5.80 8.20 14.90; Si17 5.77 4.08 12.99; Si20 3.84 5.43 13.09; Ge83 3.82 6.47 17.37; Cl84 5.81 3.77 16.56; Cl85 2.82 8.15 18.30; Cl86 2.86 4.78 18.28; Cl87 5.79 6.62 18.27"}, "run_times": ["relaxations with the learned potential PET-MAD and D3(BJ) (82 atoms): 25 s on 8 vCPUs (AMD EPYC).", "r²SCAN+rVV10 relaxation in our DFT code, with the learned potential PET-MAD choosing the steps, 6 runs (82 to 87 atoms): 34 to 179 s each on 16 vCPUs (AMD EPYC).", "r²SCAN+rVV10 single point in our DFT code, with a search for lower electronic states, 9 runs (82 to 87 atoms): 119 to 231 s each on 16 vCPUs (AMD EPYC).", "search for the step's paths with the learned potential PET-MAD and D3(BJ) (87 atoms): 563 s on 16 vCPUs (AMD EPYC).", "r²SCAN+rVV10 relaxation of a molecule in our DFT code, with the learned potential PET-MAD choosing the steps (5 atoms): 18 s on 8 vCPUs (AMD EPYC).", "r²SCAN+rVV10 single point of a molecule in our DFT code, with a search for lower electronic states (5 atoms): 20 s on 8 vCPUs (AMD EPYC).", "r²SCAN+rVV10 search for saddles and their ends in our DFT code, with the learned potential PET-MAD choosing the steps (87 atoms): 3,430 s on 16 vCPUs (AMD EPYC).", "rev-vdW-DF2 single point of a molecule in our DFT code, with a search for lower electronic states (5 atoms): 14 s on 8 vCPUs (AMD EPYC).", "RPBE single point of a molecule in our DFT code, with a search for lower electronic states (5 atoms): 8 s on 8 vCPUs (AMD EPYC).", "HSE06-D3(BJ) single point of a molecule in our DFT code, with a search for lower electronic states (5 atoms): 18 s on 8 vCPUs (AMD EPYC).", "rev-vdW-DF2 single point in our DFT code, with a search for lower electronic states (82 atoms): 79 s on 16 vCPUs (AMD EPYC).", "RPBE single point in our DFT code, with a search for lower electronic states (82 atoms): 82 s on 16 vCPUs (AMD EPYC).", "HSE06-D3(BJ) single point in our DFT code, with a search for lower electronic states (82 atoms): 15 s on one H200.", "rev-vdW-DF2 single points on 3 structures in our DFT code, with a search for lower electronic states (87 atoms): 347 s on 16 vCPUs (AMD EPYC).", "RPBE single points on 3 structures in our DFT code, with a search for lower electronic states (87 atoms): 478 s on 16 vCPUs (Intel Xeon).", "HSE06-D3(BJ) single points on 3 structures in our DFT code, with a search for lower electronic states (87 atoms): 38 s on one H200.", "r²SCAN+rVV10 force constants by finite differences in our DFT code, 4 runs (82 to 87 atoms): 1,143 to 4,535 s each on 16 vCPUs (AMD EPYC).", "r²SCAN+rVV10 force constants by finite differences in our DFT code (5 atoms): 67 s on 8 vCPUs (AMD EPYC)."]}